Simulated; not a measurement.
{"formula": "C7H4EuO5P", "space_group": "Pna2_1", "property": "relaxed structure and formation energy", "method": {"name": "r²SCAN+rVV10", "program": "dft", "known_error": "On molecular and organic crystals with hydrogen in our tests, none with a Hubbard U, it put 14 formation energies 0.1 eV per atom below their measured enthalpies, and made volumes 5% too small, on average. Its competing phases and elements may have used any of our builds. Put on one zero, their energies agreed within 0.13 meV per atom in nine of ten, but about one magnetic run in fifty ended in another state."}, "notes": ["A learned potential took the relaxation's first steps, and DFT finished it. No distortion of lower symmetry was looked for, except any that an order of spins or orbitals brings, so the crystal may be unstable against one.", "The hull is built from a list of measured and predicted phases of these elements, in the same method. Most of those were relaxed by a learned potential and then loosely by DFT, which in a few left the potential's cell as it was.", "The formation energy leaves out zero-point energy, which matters with so much hydrogen.", "An organic compound can lie far above the hull and still keep, since its bonds change only over high barriers.", "The groups are judged by their atoms' distances, and leave out bonds to metals.", "A label such as H1 counts that element's sites, in the structure's order.", "Our list of phases has no other structure of this formula, so none was compared.", "r²SCAN puts Eu's filled 4f levels too high, which narrows the gap of a compound of divalent Eu or closes it, and its volume can be 5% too small. It also binds trivalent Eu too weakly, by about 0.6 eV for each Eu atom beyond its usual error, in our test against measurement.", "Beside the open 4f shell of trivalent Ce, Eu or Yb, the gap in r²SCAN+rVV10 usually opens at the 4f levels, and was 4 to 8 times too narrow in our tests on five oxides.", "r²SCAN+rVV10 can choose the wrong magnetic order, or give one to a crystal that really has none."], "caution": "Some of these results are doubtful; see the notes after them.", "values": {"formation_energy_eV_per_atom": -1.031, "energy_above_hull_meV_per_atom": 197, "cohesive_energy_eV_per_atom": 5.67, "band_gap_eV": 0.12, "gap_is_direct": false, "least_direct_gap_eV": 0.15, "density_g_per_cm3": 2.92, "volume_Å3_per_atom": 11.08, "magnetic_order": "ferromagnetic", "kind_of_order_is_decided_in_this_method": false, "net_moment_μB_per_formula_unit": 6.0, "covalent_groups_of_non_metals_per_formula_unit": {"C7H4O5P": 1}, "dimensions_of_bonding": 3, "is_polar": true, "nearest_neighbours_Å": {"H–C": 1.08, "C–O": 1.26, "C–C": 1.38, "P–O": 1.51, "Eu–O": 2.29}, "neighbours": {"Eu": "7 O at 2.29 to 2.53 Å [EuO₇ pentagonal bipyramid]", "H1, H2, H3 and H4": "1 C at 1.08 Å", "C1": "2 O at 1.26 Å (124° apart) and 1 C at 1.50 Å", "C2": "2 C at 1.39 and 1.40 Å (119° apart) and 1 P at 1.79 Å", "C3, C4, C6 and C7": "1 H at 1.08 Å and 2 C at 1.38 to 1.40 Å (C–C–C 120°)", "C5": "3 C (2 at 1.39 and 1 at 1.50 Å)", "P": "3 O (1 at 1.51 and 2 at 1.54 Å) and 1 C at 1.79 Å", "O1 and O2": "1 P at 1.54 Å and 2 Eu at 2.33 to 2.53 Å", "O3": "1 P at 1.51 Å and 1 Eu at 2.30 Å", "O4 and O5": "1 C at 1.26 Å and 1 Eu at 2.29 to 2.34 Å"}, "lowest_mixture_of_other_formulas": [{"formula": "C", "share_of_atoms": 0.361}, {"formula": "EuPO4", "space_group": "P2_1/c", "share_of_atoms": 0.333, "formation_energy_eV_per_atom": -3.043, "structure_is_from": "the Materials Project"}, {"formula": "H2O", "space_group": "R-3", "share_of_atoms": 0.167, "formation_energy_eV_per_atom": -1.067, "structure_is_from": "the Materials Project"}, {"formula": "CH4", "space_group": "I-43m", "share_of_atoms": 0.139, "formation_energy_eV_per_atom": -0.258, "structure_is_from": "the Materials Project"}], "energy_above_that_mixture_meV_per_atom": 197}, "structure": {"cell": {"a": 20.193, "b": 5.594, "c": 7.064}, "sites": [["Eu", "4a", 0.0263, 0.141, -0.0171], ["H", "4a", 0.1483, 0.8923, 0.3987], ["H", "4a", 0.1822, 0.6176, 0.5632], ["H", "4a", 0.1964, 0.0455, 0.0535], ["H", "4a", 0.2307, 0.3191, 0.9041], ["C", "4a", 0.133, 0.6368, 0.9793], ["C", "4a", 0.1573, 0.2606, 0.4815], ["C", "4a", 0.1822, 0.0341, 0.4384], ["C", "4a", 0.2013, 0.4442, 0.524], ["C", "4a", 0.2062, 0.677, 0.9812], ["C", "4a", 0.2309, 0.9036, 0.0206], ["C", "4a", 0.2502, 0.4922, 0.9412], ["P", "4a", 0.0692, 0.3024, 0.4832], ["O", "4a", 0.0414, 0.1598, 0.6525], ["O", "4a", 0.042, 0.1679, 0.3095], ["O", "4a", 0.0537, 0.5671, 0.4877], ["O", "4a", 0.1115, 0.4251, 0.9692], ["O", "4a", 0.0968, 0.8197, 0.9884]], "relaxed_in": "r²SCAN+rVV10", "before_relaxation": {"source": "a measured one from the Crystallography Open Database", "space_group": "Pna2_1", "cell": {"a": 20.399, "b": 5.456, "c": 7.066}, "sites": [["Eu", "4a", 0.0275, 0.1458, 0], ["H", "4a", 0.1521, 0.8706, 0.4033], ["H", "4a", 0.1804, 0.6396, 0.5701], ["H", "4a", 0.1955, 0.0774, 0.0503], ["H", "4a", 0.2297, 0.3147, 0.8762], ["C", "4a", 0.1309, 0.6491, 0.9566], ["C", "4a", 0.1586, 0.2607, 0.488], ["C", "4a", 0.1851, 0.0311, 0.4352], ["C", "4a", 0.2012, 0.458, 0.529], ["C", "4a", 0.2044, 0.697, 0.9613], ["C", "4a", 0.2301, 0.9242, 0.016], ["C", "4a", 0.2472, 0.505, 0.9225], ["P", "4a", 0.0697, 0.3045, 0.5072], ["O", "4a", 0.0425, 0.2137, 0.697], ["O", "4a", 0.0432, 0.1485, 0.3555], ["O", "4a", 0.0478, 0.5769, 0.487], ["O", "4a", 0.1047, 0.4444, 0.9755], ["O", "4a", 0.1058, 0.8552, 0.989]]}}, "measured": ["Measured at 293 K: a = 20.399 Å, b = 5.456 Å and c = 7.066 Å (Rueff et al., Dalton Transactions, 2009; COD 7002885). The relaxed volume is 1.5% larger. In the measured cell, the relaxed fractional coordinates put the farthest atom 0.41 Å from its measured place."], "notes_on_the_results": {"notes": ["The lowest orders that were compared lie within 1 meV per magnetic atom of each other, so in this method the crystal would order only below about 10 K, if at all, unless other pairs of spins couple more strongly.", "The crystal's relaxation moved far from the starting structure.", "Through its 7 O, Eu shares edges with 2 Eu and 1 P, and corners with 3 P. Through its 3 O, P shares an edge with 1 Eu, and corners with 3 Eu. That count leaves out C.", "Without a learned potential's first steps, DFT ends in a similar structure, which isn't clearly lower.", "The formation energy is relative to distorted bcc Eu (antiferromagnetic in r²SCAN+rVV10), H₂ molecules, graphite, black P (measured enthalpies usually start from red P or else from white P, which lies higher) and O₂ molecules.", "Its Eu has a moment of about 6 μB, which marks it as trivalent, or nearly so. The real trivalent ion has no moment in its ground state, since its orbital moment, which is left out here, cancels its spin. r²SCAN+rVV10 also puts its one empty majority-spin 4f level at or just above the Fermi level, which closes any real gap or makes it far too narrow.", "The magnetic order is undecided, since the lowest states are too close to rank with confidence.", "The band gap runs from the top of the valence bands at Γ in the minority spin to the bottom of the conduction bands at a point near k = (0.5, 0.5, 0.2) in the other. The least direct gap within one spin lies at a point near k = (0.08, 0.21, 0.1). Here k is in the reciprocal axes of the conventional cell."]}, "run_times": {"relaxation_and_ground_state": ["The learned potential PET-OMat, first guess at the structure, which DFT may not use (72 atoms): 22 s on 4 vCPUs (AMD EPYC).", "r²SCAN+rVV10 single point, 36 runs (spin-polarised): from 30 s (72 atoms, 12 k-points) to 4.1 min (72 atoms, 112 k-points) on 16 vCPUs, summing to 41 min.", "r²SCAN+rVV10 relaxation, 4 runs (72 atoms, spin-polarised): from 39 s (18 k-points, 2 steps) to 3.1 min (48 k-points, 9 steps) on 16 vCPUs (AMD EPYC), summing to 6.7 min.", "r²SCAN+rVV10 single point with band energies, 2 runs (72 atoms, 48 k-points, spin-polarised): 1.8 min (bands at 31 k-points) and 2.6 min (bands at 59 k-points) on 16 vCPUs (AMD EPYC).", "Together these used 14 vCPU-hours."]}}